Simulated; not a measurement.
{"material": "amorphous SiO₂/largely crystalline HfO₂ with an oxide layer of 50% La and 50% Li", "family": "dipole layers between amorphous silica and largely crystalline hafnia", "design": {"dopant": "La", "codopant": "Li", "share": 50}, "added_cations_1e14_per_cm2": {"La": 3.63, "Li": 3.63}, "method": "Learned potentials made this structure. NEP89 quenched the two films, and PET-MAD relaxed them, and then, with every mass set to 25 u, melted the middle of the stack at 5000 K, held it at 3200 K for 4.5 ps, cooled it to 1400 K in 9 ps and then to 100 K, and relaxed it. r²SCAN at 500 eV (PAW, Γ point, dipole correction) then relaxed it for up to 12 steps, towards 0.12 eV/Å. Atoms tagged 0 stayed where the potentials put them, and those tagged 2 moved as one body. The undoped stacks' and crystalline oxides' values were calculated beforehand in the DFT code, with the same PAW files. A threshold shift is the vacuum step of a blank, which is the same stack with a layer of HfO₂, less this stack's.", "check_against_measurements": "This method missed its check: for six elements, differences between mean shifts were 0.32 V off, where 0.25 was allowed and predicting no change gives 0.44. That supports a large change's direction, and not its size. The other quantities are unchecked. No measured shift was compared for Li.", "limits": "There is no silicon channel, gate metal or fixed charge, and the layer was put at the interface by hand. The potentials have no explicit long-range electrostatics. PET-MAD's energies favour large dipoles more than r²SCAN's do, so it probably exaggerates differences between layers. The slab's free faces can set its gap. The melt's height is fixed by an assumed volume for each oxide, which the added thickness mostly repeats.", "note": "This is one small glass. Its step scatters from glass to glass by 0.6 to 1.2 V, depending on the layer, so only the mean of many is a prediction. A state's shares are as the DFT code divides it among the atoms, and another division would give other shares.", "zero_of_the_shifts": "The blank only adds HfO₂ to HfO₂, which should shift nothing, yet its vacuum step lies 0.26 ± 0.05 V from that of the stack with no layer, for an unknown cause. So the zero of these shifts is unsure by about that much, and those from the blank were mostly more negative than the measured ones.", "threshold_shift_of_all_cells_V": {"mean": -0.989, "standard_error": 0.079, "cells": 128, "mean_from_the_stack_with_no_layer": -0.724}, "r2SCAN": {"vacuum_step_hafnia_less_silica_eV": 1.243, "slab_gap_eV": 2.841, "highest_filled_state_shares": {"O": 0.95, "Si": 0.0, "Hf": 0.04, "Li": 0.0, "La": 0.0}, "lowest_empty_state_shares": {"O": 0.69, "Si": 0.26, "Hf": 0.0, "Li": 0.04, "La": 0.01}, "threshold_shift_V": -3.068, "largest_force_left_eV_per_angstrom": 1.133, "dopants": {"La": {"effective_coordination_number": 5.27, "oxygen_bond_angstrom": 2.389, "share_of_its_oxygens_on_Si": 0.39, "share_of_its_oxygens_on_Hf": 0.61}, "Li": {"effective_coordination_number": 2.69, "oxygen_bond_angstrom": 1.912, "share_of_its_oxygens_on_Si": 0.55, "share_of_its_oxygens_on_Hf": 0.45}}, "Si_O_Si_bridges": 44, "oxygens_on_one_Si": 8, "O_O_bonds": 0}, "structure_from_the_learned_potentials": {"cell_angstrom": [10.5, 10.5, 28.0], "elements": "O Si O O O O O O Si Si O O O Si O O O Si O O Si O O O Si Si O Si Si Si Si O O O O O O Si Si O Si O Si O O O O O Si Si O O O Si O O O Si O O Si O Si O O Si Si O O O O O Hf O O O Hf O O O O O O O O O Hf O Hf O O O O O O O Hf O O O O O Hf O Hf O O O Hf O Hf Hf Hf O O O Hf O Hf Hf O O O Hf Hf O Hf O Hf O O Hf O O O Hf O Hf Hf Hf O Hf O O Li O La Li O O O O Li La La O O O La Li", "tags": "1100001100011111010100011011000110001000100101011100010010010101011010002121112222112222121221221112211112122222121211112112212221221111121221111111111111111111", "positions_angstrom": [[10.051, 6.486, 11.643], [0.796, 1.137, 9.171], [7.84, 9.416, 5.519], [8.157, 5.403, 7.308], [1.144, 0.239, 5.765], [3.814, 4.537, 5.506], [7.218, 8.823, 9.964], [7.041, 0.937, 9.441], [5.002, 1.686, 6.041], [2.759, 5.348, 6.468], [5.724, 2.92, 5.295], [3.167, 2.542, 13.47], [4.983, 10.124, 10.194], [4.89, 10.125, 11.839], [8.546, 4.465, 12.481], [8.206, 2.822, 14.82], [7.448, 3.324, 8.816], [8.715, 5.59, 11.341], [1.737, 1.59, 7.887], [0.027, 3.446, 14.113], [8.158, 5.497, 5.68], [0.932, 2.723, 5.567], [3.029, 6.828, 5.887], [9.008, 4.984, 9.816], [10.095, 8.099, 11.52], [9.995, 9.21, 8.571], [9.962, 8.466, 9.96], [4.744, 2.5, 13.297], [6.322, 9.556, 6.085], [4.019, 7.942, 6.503], [8.679, 4.283, 8.358], [5.076, 5.412, 9.904], [7.422, 6.633, 11.445], [1.177, 5.092, 6.367], [6.14, 9.698, 7.702], [0.122, 8.522, 5.522], [6.858, 7.729, 16.99], [4.744, 5.787, 8.365], [5.435, 4.437, 5.75], [9.903, 0.354, 8.62], [9.034, 3.207, 13.471], [5.652, 0.36, 5.424], [0.051, 3.935, 6.145], [9.194, 1.95, 12.495], [9.838, 3.474, 7.54], [5.141, 2.791, 9.931], [8.956, 8.503, 7.558], [2.954, 4.026, 10.728], [1.775, 10.135, 11.718], [6.245, 2.271, 8.913], [4.578, 7.365, 7.939], [5.369, 8.294, 5.671], [9.338, 4.465, 5.191], [7.302, 8.275, 11.498], [8.583, 6.984, 5.28], [2.973, 9.179, 6.412], [0.42, 2.446, 9.997], [1.333, 9.26, 6.369], [5.412, 1.902, 7.586], [1.316, 6.036, 19.192], [9.041, 8.372, 5.936], [5.2, 1.049, 12.539], [1.845, 1.586, 6.268], [8.726, 8.733, 12.172], [5.596, 4.886, 7.312], [4.548, 4.053, 10.773], [6.319, 9.974, 9.28], [3.397, 1.702, 5.858], [0.991, 8.711, 12.035], [3.217, 5.222, 8.051], [0.969, 8.95, 7.926], [6.674, 5.241, 5.051], [6.512, 7.782, 22.523], [4.146, 1.063, 17.246], [10.468, 6.044, 22.896], [10.241, 6.333, 14.703], [0.176, 0.861, 18.765], [6.597, 6.04, 19.061], [2.41, 9.54, 22.943], [5.215, 9.531, 22.892], [2.728, 4.284, 21.119], [0.009, 4.295, 20.933], [1.498, 1.204, 16.834], [4.169, 9.482, 19.179], [2.41, 6.034, 22.937], [7.984, 0.785, 21.132], [6.51, 0.783, 22.519], [7.656, 9.536, 22.949], [0.066, 4.215, 18.805], [0.015, 0.786, 20.936], [1.627, 0.097, 10.151], [10.46, 2.547, 22.887], [2.734, 0.785, 21.128], [9.455, 0.705, 17.197], [5.265, 7.776, 20.934], [7.987, 7.789, 21.138], [2.699, 5.926, 17.78], [4.048, 6.007, 19.334], [1.3, 9.579, 18.678], [5.258, 4.281, 20.927], [2.404, 2.539, 22.938], [1.211, 0.729, 12.706], [6.795, 2.668, 16.199], [9.427, 2.546, 19.32], [8.079, 6.011, 17.67], [0.017, 7.801, 20.943], [5.151, 3.802, 12.279], [7.981, 4.291, 21.126], [3.848, 6.034, 21.41], [7.651, 2.536, 22.938], [9.099, 6.039, 21.422], [1.26, 4.288, 22.516], [2.782, 2.602, 17.647], [5.264, 0.778, 20.931], [4.216, 7.352, 17.236], [5.213, 6.027, 22.888], [5.477, 7.848, 18.814], [4.15, 8.536, 14.862], [0.277, 7.853, 18.886], [8.144, 9.663, 17.352], [5.209, 2.534, 22.885], [1.289, 9.353, 15.01], [6.644, 9.558, 18.82], [1.266, 7.789, 22.526], [1.261, 0.788, 22.521], [6.656, 4.708, 16.787], [3.85, 9.535, 21.415], [7.656, 6.032, 22.947], [9.094, 2.54, 21.413], [6.799, 0.673, 16.824], [10.466, 9.547, 22.907], [3.845, 2.535, 21.408], [4.024, 4.32, 17.304], [1.526, 4.301, 17.204], [6.467, 2.638, 18.346], [10.463, 7.928, 15.608], [9.312, 9.542, 19.231], [6.506, 4.284, 22.515], [5.498, 0.807, 18.69], [9.103, 9.54, 21.427], [2.735, 7.787, 21.131], [5.44, 4.332, 18.767], [4.112, 2.582, 19.304], [9.369, 4.565, 17.216], [2.686, 8.819, 13.835], [3.328, 9.696, 12.11], [2.913, 9.558, 16.856], [0.019, 4.694, 15.624], [5.998, 8.925, 12.278], [5.484, 2.672, 14.721], [9.291, 6.019, 19.334], [8.98, 9.35, 15.414], [8.969, 1.799, 10.71], [1.363, 3.03, 12.263], [5.463, 7.048, 15.299], [1.465, 7.442, 17.045], [1.419, 2.522, 19.085], [9.381, 7.705, 17.382], [10.408, 0.776, 15.002], [1.954, 3.764, 9.202]]}, "structure_after_r2SCAN": {"cell_angstrom": [10.5, 10.5, 28.0], "elements": "O Si O O O O O O Si Si O O O Si O O O Si O O Si O O O Si Si O Si Si Si Si O O O O O O Si Si O Si O Si O O O O O Si Si O O O Si O O O Si O O Si O Si O O Si Si O O O O O Hf O O O Hf O O O O O O O O O Hf O Hf O O O O O O O Hf O O O O O Hf O Hf O O O Hf O Hf Hf Hf O O O Hf O Hf Hf O O O Hf Hf O Hf O Hf O O Hf O O O Hf O Hf Hf Hf O Hf O O Li O La Li O O O O Li La La O O O La Li", "tags": "1100001100011111010100011011000110001000100101011100010010010101011010002121112222112222121221221112211112122222121211112112212221221111121221111111111111111111", "positions_angstrom": [[9.946, 6.454, 11.752], [0.785, 1.154, 9.163], [7.84, 9.416, 5.519], [8.157, 5.403, 7.308], [1.144, 0.239, 5.765], [3.814, 4.537, 5.506], [7.281, 8.905, 9.925], [7.015, 0.981, 9.449], [5.002, 1.686, 6.041], [2.759, 5.348, 6.468], [5.724, 2.92, 5.295], [3.17, 2.489, 13.413], [4.95, 10.089, 10.071], [4.872, 10.14, 11.712], [8.191, 4.327, 12.11], [8.147, 2.778, 14.583], [7.448, 3.324, 8.816], [8.613, 5.596, 11.255], [1.737, 1.59, 7.887], [-0.19, 3.85, 13.654], [8.158, 5.497, 5.68], [0.932, 2.723, 5.567], [3.029, 6.828, 5.887], [9.06, 5.07, 9.736], [10.08, 8.046, 11.449], [9.995, 9.21, 8.571], [9.923, 8.322, 9.878], [4.745, 2.453, 13.209], [6.322, 9.556, 6.085], [4.019, 7.942, 6.503], [8.679, 4.283, 8.358], [5.046, 5.435, 9.911], [7.39, 6.706, 11.303], [1.177, 5.092, 6.367], [6.14, 9.698, 7.702], [0.122, 8.522, 5.522], [6.04, 7.506, 16.569], [4.744, 5.787, 8.365], [5.435, 4.437, 5.75], [9.903, 0.354, 8.62], [8.858, 3.255, 13.212], [5.652, 0.36, 5.424], [0.051, 3.935, 6.145], [9.146, 1.899, 12.369], [9.838, 3.474, 7.54], [5.062, 2.836, 9.877], [8.956, 8.503, 7.558], [2.877, 4.101, 10.755], [1.79, 10.06, 11.682], [6.21, 2.303, 8.927], [4.578, 7.365, 7.939], [5.369, 8.294, 5.671], [9.338, 4.465, 5.191], [7.295, 8.328, 11.446], [8.583, 6.984, 5.28], [2.973, 9.179, 6.412], [0.388, 2.474, 9.957], [1.333, 9.26, 6.369], [5.412, 1.902, 7.586], [0.576, 5.8, 18.771], [9.041, 8.372, 5.936], [5.196, 1.093, 12.307], [1.845, 1.586, 6.268], [8.748, 8.772, 12.107], [5.596, 4.886, 7.312], [4.474, 4.073, 10.76], [6.33, 10.008, 9.254], [3.397, 1.702, 5.858], [1.045, 8.582, 11.812], [3.217, 5.222, 8.051], [0.969, 8.95, 7.926], [6.674, 5.241, 5.051], [5.716, 7.546, 22.038], [3.328, 0.776, 16.764], [9.672, 5.808, 22.411], [8.513, 5.957, 14.722], [-0.626, 0.616, 18.266], [5.829, 5.834, 18.617], [1.614, 9.304, 22.458], [4.419, 9.295, 22.407], [1.932, 4.048, 20.634], [-0.787, 4.059, 20.448], [0.694, 0.919, 16.305], [3.351, 9.236, 18.666], [1.614, 5.798, 22.452], [7.188, 0.549, 20.647], [5.714, 0.547, 22.034], [6.86, 9.3, 22.464], [-0.702, 3.929, 18.398], [-0.781, 0.55, 20.451], [1.608, 0.117, 10.136], [9.664, 2.311, 22.402], [1.938, 0.549, 20.643], [8.556, 0.706, 16.699], [4.469, 7.54, 20.449], [7.191, 7.553, 20.653], [1.888, 5.664, 17.309], [3.269, 5.733, 18.838], [0.492, 9.311, 18.133], [4.462, 4.045, 20.441], [1.608, 2.303, 22.453], [1.114, 0.562, 12.692], [6.748, 2.506, 16.2], [8.645, 2.27, 18.853], [7.274, 5.802, 17.22], [-0.779, 7.565, 20.458], [5.1, 3.829, 12.247], [7.185, 4.055, 20.641], [3.052, 5.798, 20.924], [6.855, 2.3, 22.453], [8.303, 5.803, 20.937], [0.465, 4.052, 22.031], [2.006, 2.323, 17.135], [4.468, 0.542, 20.446], [3.368, 7.098, 16.779], [4.417, 5.791, 22.403], [4.657, 7.628, 18.349], [3.298, 7.957, 14.31], [-0.483, 7.573, 18.435], [7.309, 9.482, 16.986], [4.413, 2.298, 22.4], [0.347, 8.866, 14.478], [5.838, 9.312, 18.408], [0.47, 7.553, 22.041], [0.465, 0.552, 22.036], [5.873, 4.474, 16.433], [3.054, 9.299, 20.93], [6.86, 5.796, 22.462], [8.298, 2.304, 20.928], [6.041, 0.507, 16.524], [9.67, 9.311, 22.422], [3.049, 2.299, 20.923], [3.194, 4.073, 16.789], [0.652, 4.057, 16.768], [5.787, 2.436, 18.063], [9.424, 7.598, 15.227], [8.53, 9.434, 18.74], [5.71, 4.048, 22.029], [4.708, 0.596, 18.21], [8.307, 9.304, 20.942], [1.939, 7.551, 20.646], [4.657, 4.108, 18.279], [3.34, 2.35, 18.777], [8.386, 4.038, 16.917], [1.726, 8.064, 13.578], [3.341, 9.71, 11.963], [2.118, 9.266, 16.354], [-0.877, 4.379, 15.401], [5.995, 8.979, 12.186], [5.558, 2.484, 14.564], [8.562, 5.758, 18.812], [8.15, 9.149, 15.055], [8.934, 1.839, 10.577], [1.342, 2.911, 12.299], [4.754, 6.607, 14.894], [0.564, 7.09, 16.538], [0.65, 2.233, 18.593], [8.531, 7.555, 17.046], [9.652, 0.451, 14.516], [1.82, 3.849, 9.301]]}, "run_times": ["melt and quench of 2 cells with the learned potential PET-MAD, 64 runs (160 atoms): 3,018 to 5,734 s each on 4 vCPUs (AMD EPYC, Intel Xeon).", "r²SCAN relaxation, 128 runs (160 atoms): 147 to 932 s each on 16 vCPUs (AMD EPYC, Intel Xeon).", "HSE06 single point, 4 runs (160 atoms): 391 to 880 s each on 16 vCPUs (AMD EPYC, Intel Xeon)."]}